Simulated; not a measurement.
{"formula": "LiThAsO", "space_group": "P4/nmm", "property": "relaxed structure and formation energy", "method": {"name": "r²SCAN", "program": "our DFT code", "known_error": "On compounds other than oxides and halides in our tests, it missed measured formation enthalpies by 0.06 eV per atom and volumes by 1.6% on average. Its competing phases and elements may have used any of our builds. Put on one zero, their energies agreed within 0.13 meV per atom in nine of ten, but about one magnetic run in fifty ended in another state."}, "notes": ["A learned potential took the relaxation's first steps, and DFT finished it. No distortion of lower symmetry was looked for, except any that an order of spins or orbitals brings, so the crystal may be unstable against one.", "The values with spin–orbit coupling rest on a further run, with no atom moved. All the others leave it out. In our tests on ThN and ThTe, the coupling raised the formation energy by 0.01 eV per atom in our DFT code, but by 0.06 and 0.03 in VASP.", "The hull is built from a list of measured and predicted phases of these elements, in the same method. Most of those were relaxed by a learned potential and then loosely by DFT, which in a few left the potential's cell as it was.", "In our tests the cohesive energies of Th to Cm missed by up to 1 eV per atom.", "The formation energy is relative to bcc Li, fcc Th, black As (not its usual form) and O₂ molecules.", "Our list of phases has no other structure of this formula, so none was compared.", "Thorium has no stable isotope, so this crystal is radioactive.", "With spin–orbit coupling a gap in r²SCAN is usually too narrow, so it needn't be nearer the real one than the gap without."], "structure": {"origin_choice": 2, "cell": {"a": 3.972, "c": 8.957}, "sites": [["Li", "2a", 0.75, 0.25, 0], ["Th", "2c", 0.25, 0.25, 0.3498], ["As", "2c", 0.25, 0.25, 0.8137], ["O", "2b", 0.75, 0.25, 0.5]], "relaxed_in": "r²SCAN", "before_relaxation": {"source": "a calculated one from the Open Quantum Materials Database", "space_group": "P4/nmm", "origin_choice": 2, "cell": {"a": 3.993, "c": 8.973}, "sites": [["Li", "2a", 0.75, 0.25, 0], ["Th", "2c", 0.25, 0.25, 0.3469], ["As", "2c", 0.25, 0.25, 0.8155], ["O", "2b", 0.75, 0.25, 0.5]]}}, "values": {"formation_energy_eV_per_atom": -2.358, "energy_above_hull_meV_per_atom": 0, "cohesive_energy_eV_per_atom": 5.67, "band_gap_eV": 0.86, "gap_is_direct": false, "least_direct_gap_eV": 0.91, "density_g_per_cm3": 7.75, "volume_Å3_per_atom": 17.66, "magnetic_order": "none", "formation_energy_with_spin_orbit_eV_per_atom": -2.359, "band_gap_with_spin_orbit_eV": 0.71, "least_direct_gap_with_spin_orbit_eV": 0.76, "dimensions_of_bonding": 3, "is_polar": false, "nearest_neighbours_Å": {"Th–O": 2.4, "Li–As": 2.59}, "neighbours": {"Li": "4 As at 2.59 Å [LiAs₄ tetrahedron, angles 100 to 114°]", "Th": "4 O at 2.40 Å and 4 As at 3.17 Å", "As": "4 Li at 2.59 Å and 4 Th at 3.17 Å", "O": "4 Th at 2.40 Å"}, "shortest_distances_of_other_pairs_Å": {"Li–Li": 2.81, "Li–Th": 3.71, "Th–Th": 3.89}, "lowest_mixture_of_other_formulas": [{"formula": "Li2ThAs2", "space_group": "P-3m1", "share_of_atoms": 0.625, "formation_energy_eV_per_atom": -1.209, "structure_is_by_analogy": true}, {"formula": "ThO2", "space_group": "Fm-3m", "share_of_atoms": 0.375, "formation_energy_eV_per_atom": -4.194, "structure_is_from": "the Materials Project"}], "energy_above_that_mixture_meV_per_atom": -30}, "notes_on_the_results": {"notes": ["Through its 4 As, Li shares edges with 4 Li and 4 Th, and corners with 4 Li (Li–As–Li 100°) and 8 Th. Through its 4 As and 4 O, Th shares faces with 4 Th, edges with 4 Li and 4 Th, and corners with 8 Li and 4 Th.", "The relaxed crystal is itself among the listed phases, one from OQMD.", "No moments survive from a start with parallel spins.", "The band gap is indirect, from Γ to Z. The least direct gap lies at Γ.", "At its size, the gap in r²SCAN is typically 20 to 40% too narrow, by our tests, and can be under half the real one."]}, "run_times": {"relaxation_and_ground_state": ["The learned potential PET-MAD, first guess at the structure, which DFT may not use (8 atoms): 17 s on 4 vCPUs (Intel Xeon).", "Our DFT code, r²SCAN single point, 4 runs (8 atoms): from 5 s (100 k-points) to 14 s (512 k-points) on 4 vCPUs (Intel Xeon), summing to 34 s.", "Our DFT code, r²SCAN relaxation (8 atoms, 128 k-points, 6 steps): 16 s on 4 vCPUs (Intel Xeon).", "Our DFT code, r²SCAN single point with band energies, 2 runs (8 atoms, 192 k-points): 7 s (bands at 12 k-points) and 11 s (bands at 105 k-points) on 4 vCPUs (Intel Xeon).", "Our DFT code, r²SCAN+SOC single point with band energies (8 atoms, 100 k-points, bands at 12 k-points): 14 s on 4 vCPUs (Intel Xeon).", "Our DFT code, r²SCAN+SOC single point with band energies (8 atoms, 100 k-points, with a search for the band edges over many further k-points): 6 s on 16 vCPUs (AMD EPYC).", "Together these used 8.2 vCPU-minutes."]}}